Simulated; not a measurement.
{"formula": "Ir2P", "space_group": "Fm-3m", "property": "core-level binding energy in X-ray photoemission", "of": {"line": "Ir 4f7/2"}, "method": {"name": "HSE06 without the valence electrons' spin–orbit coupling, with a core electron lifted to the Fermi level on one atom in a supercell of 24 atoms, and the valence electrons relaxed (ΔSCF)", "program": "dft", "known_error": "In our tests without moments, this calculation in HSE06 put 15 measured lines of elements past Ti too low by 0.4 to 2.8 eV, so only differences between one element's crystals should be set against measurements."}, "notes": ["The energies are the calculation's own, with no measured line to set their scale. In the supercell, the DFT code's search for a lower state of the electrons was off. Satellites, vibrations and surfaces are left out."], "values": {"binding_energy_from_the_fermi_level_eV": 59.77, "counted_from": "the Fermi level"}, "structure": {"cell": {"a": 5.548}, "sites": [["Ir", "8c", 0.25, 0.25, 0.25], ["P", "4a", 0, 0, 0]], "relaxed_in": "r²SCAN", "starting_structure": "a measured one from the Crystallography Open Database"}, "ground_state": {"method": "r²SCAN", "program": "dft", "energy_above_hull_meV_per_atom": 0, "magnetic_order": "none"}, "notes_on_the_results": {"notes": ["The same calculation in plain r²SCAN gives 60.77 eV. Part of that difference is the core's own, and alike in all of the element's crystals."]}, "run_times": {"this_property": ["HSE06 single point (3 atoms, 8×8×8 k-mesh): 29 s on 16 vCPUs (Intel Xeon).", "HSE06 ΔSCF core-level binding energy from a ground state and a spin-polarised core-hole run (24 atoms, 4×4×4 k-mesh): 6.0 min on 16 vCPUs (Intel Xeon).", "r²SCAN single point (3 atoms, 8×8×8 k-mesh): 2 s on 4 vCPUs (Intel Xeon).", "r²SCAN ΔSCF core-level binding energy from a ground state and a spin-polarised core-hole run (24 atoms, 4×4×4 k-mesh): 14 s on 16 vCPUs (AMD EPYC).", "Together these used 1.8 vCPU-hours."]}}